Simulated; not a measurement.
{"formula": "SrLaY2Se4", "space_group": "P2/m", "property": "plasma frequency and Fermi velocity", "method": {"name": "r²SCAN+rVV10", "program": "The DFT code and BoltzTraP2 26.3.1", "known_error": "In our tests on 28 metals, its plasma frequencies missed the measured ones by 13% in the median and were mostly too high, most of all in the magnets Fe and FeSn, at 1.7 and 2.6 times the measured."}, "notes": ["BoltzTraP2 interpolated the bands from 5590 irreducible k-points. The sums over the Fermi surface are at 300 K, without spin–orbit coupling. The plasma frequency is Drude's, unscreened. All electrons are taken to have one mean free path λ, which isn't calculated. Correlations that make electrons heavier are left out."], "structure": {"cell": {"a": 7.26, "b": 4.163, "c": 7.299, "beta": 109.07}, "sites": [["Sr", "1a", 0, 0, 0], ["La", "1e", 0.5, 0.5, 0], ["Y", "1f", 0, 0.5, 0.5], ["Y", "1g", 0.5, 0, 0.5], ["Se", "2m", 0.2429, 0, 0.7317], ["Se", "2n", 0.2558, 0.5, 0.2683]], "relaxed_in": "r²SCAN+rVV10", "starting_structure": "a calculated one from the Alexandria database"}, "values": {"plasma_frequency_eV": 4.33, "rms_fermi_velocity_1e5_m_per_s": 6.63, "resistivity_times_mean_free_path_1e-16_ohm_m2": 18.3, "lowest_plasma_frequency_eV": 4.21, "highest_plasma_frequency_eV": 4.51, "resistivity_times_mean_free_path_along_best_axis_1e-16_ohm_m2": 17.2, "resistivity_times_mean_free_path_along_worst_axis_1e-16_ohm_m2": 19.3}, "ground_state": {"method": "r²SCAN+rVV10", "program": "dft", "energy_above_hull_meV_per_atom": 23, "magnetic_order": "none"}, "notes_on_the_results": {"notes": ["The plasma frequency is 4.51 eV along b, 4.28 at 13° from [101] and 4.21 at 13° from [10−1], with a root mean square of 4.33. On their own k-mesh, these sums have 0.43 states per eV and atom at the Fermi level.", "The resistivity times λ is 17.2 × 10⁻¹⁶ Ω m² along b, 18.5 at 6° from [101] and 19.3 at 6° from [10−1], with a harmonic mean of 18.3."]}, "run_times": {"this_property": ["r²SCAN+rVV10 single point with band energies, 11 runs (8 atoms, 240 k-points): from 10 s (bands at 104 k-points) to 44 s (bands at 2,006 k-points) on 16 vCPUs (AMD EPYC), summing to 4.5 min.", "BoltzTraP2, band interpolation and Boltzmann transport, 4 runs (8 atoms, 4 bands): from 4 s (104 irreducible k-points) to 21 s (2,006 irreducible k-points) on 4 vCPUs (AMD EPYC), summing to 34 s.", "BoltzTraP2, band interpolation and Boltzmann transport (8 atoms, 4 bands, 5,590 irreducible k-points): 94 s on 32 vCPUs (AMD EPYC).", "Together these used 2.1 vCPU-hours."]}}